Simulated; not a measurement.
{"formula": "PdSeO4", "space_group": "C2/c", "property": "point defect", "of": {"defect": "N on O's site", "site": ["O", "8f", 0.0186, 0.2311, 0.0799]}, "method": {"name": "r²SCAN supercell at one k-point, searched from several starting structures in PBEsol, corrected for its size, and set against HSE06's band edges", "program": "VASP 6.6.1, with our DFT code for the band edges and the permittivity, and pydefect 0.10.1 for the correction", "known_error": "Twenty-four acceptors' levels were 0.26 eV from measured ones on average, and mostly too deep; formation energies were 0.5 eV off for Schottky and Frenkel pairs, nearly all in halides, and a like calculation of neutral oxygen vacancies was 0.8 eV off."}, "notes": ["Charges from +1 to −1 were calculated, in a supercell of 48 atoms whose images lie 9.9 Å apart. There, at one mean-value k-point, away from Γ, VASP relaxed eleven defect structures with PBEsol, and then, with r²SCAN, the best at each charge that the defect held. A relaxation stops, often at its first step in the second functional, once it is predicted to gain under 4 meV more in the first or 8 meV in the second, and that gain is counted. One that runs out of steps may have up to 50 meV left. The size correction (after Kumagai and Oba) uses a static permittivity of 4.9 to 6.6 by axis. Of two sites it is on the one that is lowest at a charge of −1, by 0.05 eV in PBEsol. Its other charges were started only there, and on another site its levels may differ.", "Only the nearest neighbours are listed, so longer bonds may be left out. In such a compound of Pd, HSE06's gap may be too wide as well as too narrow, and the levels' depths err with it. The edges' error also passes into the formation energies of charged states, and of those with a shallow or localised carrier.", "The remaining notes are on the crystal's structure and ground state.", "In our tests on compounds of Rh, Ir, Pd, Pt or Au with oxygen or a halogen, the gap in r²SCAN was typically 30 to 50% narrower than HSE06's, which may itself be too wide."], "caution": "Some of these results are doubtful; see the notes after them.", "values": {"host_band_gap_eV": 3.3, "stable_charges": [1, 0, -1], "transition_levels": [{"charges": "+1/0", "above_valence_band_eV": 0.97, "below_conduction_band_eV": 2.33}, {"charges": "0/-1", "above_valence_band_eV": 2.37, "below_conduction_band_eV": 0.93}], "formation_energy_with_fermi_level_at_valence_band_top_eV": {"+1": 2.67, "0": 3.64, "-1": 6.01}, "formation_energy_with_fermi_level_in_mid_gap_eV": 3.64, "growth_for_these_energies": {"chemical_potentials_from_elements_at_0_K_eV": {"N": -1.03, "O": -0.14}, "in_equilibrium_with": ["the phases into which the crystal would decompose, in its place", "N₂ gas at 1000 K and 1 bar", "solid PdO₂ (structure by analogy)", "solid Pd₂O₃ from OQMD"]}, "unpaired_electrons": {"+1": 0, "0": 1, "-1": 0}, "capture_of_a_carrier": {"charge_before": -1, "captures": "hole", "zero_phonon_line_eV": 2.37, "relaxation_energy_eV": 0.4, "mean_phonon_energy_meV": 63, "huang_rhys_factor": 6.3, "classical_barrier_to_nonradiative_capture_eV": 2.46, "emission_peak_if_radiative_eV": 1.97, "emission_width_at_300_K_eV": 0.4}}, "structure": {"cell": {"a": 7.961, "b": 5.883, "c": 7.925, "beta": 96.81}, "sites": [["Pd", "4c", 0.25, 0.25, 0], ["Se", "4e", 0, 0.0712, 0.25], ["O", "8f", 0.0186, 0.2311, 0.0799], ["O", "8f", 0.1766, 0.0809, 0.7827]], "relaxed_in": "r²SCAN", "starting_structure": "a calculated one from the Materials Project"}, "ground_state": {"method": "r²SCAN", "program": "our DFT code", "energy_above_hull_meV_per_atom": 77, "magnetic_order": "none"}, "notes_on_the_results": {"notes": ["Aligned by the mean electrostatic potential, HSE06's valence-band top lies 0.95 eV below r²SCAN's, and its conduction-band bottom 0.72 eV above r²SCAN's, whose gap is 1.63 eV with the supercell's settings. Unless it is said below, a deep level stays put while those edges move, so its depth changes by that edge's shift.", "At a charge of −1, it has 1 O at 1.28 Å, 1 Se at 1.85 Å and 1 Pd at 1.94 Å, where O had 1 Se at 1.66 Å and 1 Pd at 2.02 Å, and lies 1.6 Å off the site, and one Se atom has moved 0.8 Å off its site. At a charge of 0, with one unpaired electron and 80% of the atoms' spin on one N, one Pd and one O, it has 1 O at 1.25 Å and 1 Pd at 1.93 Å, where O had 1 Se at 1.66 Å and 1 Pd at 2.02 Å (of which 1 Se is now 1.97 Å away), and lies 1.7 Å off the site, and one Se atom has moved 0.9 Å off its site. At a charge of +1, it has 1 O at 1.19 Å and 1 Pd at 1.88 Å, where O had 1 Se at 1.66 Å and 1 Pd at 2.02 Å (of which 1 Se is now 2.12 Å away), and lies 1.6 Å off the site, and one Se atom has moved 1.1 Å off its site.", "By these energies the crystal can't form from O₂ at 1000 K and 1 bar (−1.10 eV for O), so, of the growths that its competing phases allow, the one that needs the least of that gas is taken, whether or not it is the best. These energies put the crystal 77 meV per atom above its competing phases of other formulas, so it is taken as level with them, which narrows the chemical potentials' range or fixes them.", "At a charge of −1 the defect can capture a hole from the valence-band top, which frees 2.37 eV. The atoms then move, by 2.0 amu^½ Å in mass-weighted distance, and give 0.40 eV to phonons, so the emission peaks at 1.97 eV. Of that relaxation, 0.12 eV is the correction for the cell's size, mostly for the ions' polarisation beyond it. The motion and its forces are only those within the cell. By the forces that set off that motion, the phonons' mean energy is 63 meV, and so the Huang–Rhys factor is 6.3. That makes the band 0.37 eV wide at half its height in the cold, and 0.40 eV at 300 K. The two states' parabolas cross 2.5 eV up, which is the classical barrier to capture without light. Any error in HSE06's gap passes into these energies. Stiff modes rule the phonons' mean energy, so the Huang–Rhys factor is a lower bound. In our tests in GaN, this method's emission peaks were 0.15 to 0.9 eV too low.", "No growth is in equilibrium with so unstable a crystal. Its own atoms' chemical potentials are on average 0.08 eV higher than those that are used, and one element's may be many times that, which would shift the formation energies, but not the levels.", "The remaining notes are on the crystal's structure and ground state.", "Learned potentials relaxed some other structures of this formula and put them higher, and DFT didn't calculate them, so one may still be lower."]}, "run_times": {"this_property": ["Our DFT code, r²SCAN single point (12 atoms, 48 k-points): 10 s on 4 vCPUs (Intel Xeon Platinum 8488C).", "Our DFT code, HSE06 single point with band energies (12 atoms, 48 k-points, bands at 6 k-points): 73 s on 16 vCPUs (AMD EPYC).", "Our DFT code, r²SCAN single point with band energies (12 atoms, 108 k-points, bands at 4 k-points): 9 s on 4 vCPUs (AMD EPYC).", "Our DFT code, r²SCAN DFPT Γ-point phonons, permittivity and Born charges with their ground state (12 atoms, 96 k-points, further k-points of its own for the field's response): 41 s on 16 vCPUs (Intel Xeon).", "pydefect, finite-size charge corrections, 17 runs: 2 to 4 s each on 4 vCPUs (AMD EPYC), summing to 43 s.", "Its runs, timed or not, include those on the perfect crystal, and any on an element, but not those behind its hull of competing phases."]}}